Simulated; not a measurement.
{"formula": "Ag2Cr2TiSe6", "space_group": "P-31m", "property": "relaxed structure and formation energy", "method": {"name": "r²SCAN", "program": "dft", "known_error": "On compounds other than oxides and halides in our tests, it missed measured formation enthalpies by 0.06 eV per atom and volumes by 1.6% on average. Its competing phases and elements may have used any of our builds. Put on one zero, their energies agreed within 0.13 meV per atom in nine of ten, but about one magnetic run in fifty ended in another state."}, "notes": ["A learned potential took the relaxation's first steps, and DFT finished it. No distortion of lower symmetry was looked for, except any that an order of spins or orbitals brings, so the crystal may be unstable against one.", "The hull is built from a list of measured and predicted phases of these elements, in the same method. Most of those were relaxed by a learned potential and then loosely by DFT, which in a few left the potential's cell as it was.", "In our tests the cohesive energies of 22 transition metals missed by 0.4 eV per atom on average, and a compound carries its elements' errors in proportion.", "Our list of phases has no other structure of this formula, so none was compared.", "Its gap is called direct or indirect in the zone of the magnetic cell, which is twice as large as the crystal's primitive cell and folds its bands.", "r²SCAN can choose the wrong magnetic order, or give one to a crystal that really has none."], "caution": "Some of these results are doubtful; see the notes after them.", "structure": {"cell": {"a": 6.365, "c": 6.62}, "sites": [["Ag", "2c", "1/3", "2/3", 0], ["Cr", "2d", "1/3", "2/3", 0.5], ["Ti", "1b", 0, 0, 0.5], ["Se", "6k", 0.3323, 0, 0.2826]], "relaxed_in": "r²SCAN", "before_relaxation": {"source": "a calculated one from the Alexandria database", "space_group": "C2/m", "cell": {"a": 6.256, "b": 11.065, "c": 8.284, "beta": 110.95}, "sites": [["Ag", "4g", 0, 0.1829, 0], ["Cr", "4h", 0, 0.3412, 0.5], ["Ti", "2c", 0, 0, 0.5], ["Se", "4i", 0.4266, 0, 0.6905], ["Se", "8j", 0.0794, 0.1708, 0.3185]]}}, "values": {"formation_energy_eV_per_atom": -0.76, "energy_above_hull_meV_per_atom": 15, "cohesive_energy_eV_per_atom": 3.72, "band_gap_eV": 0.5, "gap_is_direct": false, "least_direct_gap_eV": 0.61, "density_g_per_cm3": 6.01, "volume_Å3_per_atom": 21.12, "magnetic_order": "antiferromagnetic", "kind_of_order_is_decided_in_this_method": true, "net_moment_μB_per_formula_unit": 0.0, "dimensions_of_bonding": 3, "is_polar": false, "nearest_neighbours_Å": {"Ti–Se": 2.56, "Cr–Se": 2.57, "Ag–Se": 2.83}, "neighbours": {"Ag": "6 Se at 2.83 Å [AgSe₆ octahedron, angles 81 to 99°]", "Cr": "6 Se at 2.57 Å [CrSe₆ octahedron]", "Ti": "6 Se at 2.56 Å [TiSe₆ octahedron]", "Se": "1 Ti at 2.56 Å, 2 Cr at 2.57 Å and 2 Ag at 2.83 Å"}, "shortest_distances_of_other_pairs_Å": {"Ag–Cr": 3.31, "Ag–Ag": 3.68, "Cr–Cr": 3.68, "Cr–Ti": 3.68}, "lowest_mixture_of_other_formulas": [{"formula": "AgCrSe2", "space_group": "R3m", "share_of_atoms": 0.727, "formation_energy_eV_per_atom": -0.58, "structure_is_from": "the Materials Project"}, {"formula": "TiSe2", "space_group": "P-3m1", "share_of_atoms": 0.273, "formation_energy_eV_per_atom": -1.297, "structure_is_from": "the Materials Project"}], "energy_above_that_mixture_meV_per_atom": 15}, "notes_on_the_results": {"notes": ["The crystal's relaxation moved far from the starting structure.", "The crystal's relaxation began in space group C2/m with 11 atoms in the primitive cell, and ended within 0.03 Å of the higher symmetry of space group P-31m.", "Through its 6 Se, Ag shares faces with 2 Cr, edges with 3 Ag, and corners with 6 Cr and 6 Ti. Through its 6 Se, Cr shares faces with 2 Ag, edges with 3 Cr and 3 Ti, and corners with 6 Ag. Through its 6 Se, Ti shares edges with 6 Cr, and corners with 12 Ag.", "The formation energy is relative to fcc Ag, antiferromagnetic bcc Cr, ω-Ti (lower in r²SCAN than its usual form) and trigonal Se.", "Without a U, the gap in r²SCAN of a compound with moments on an open d shell can be several times too narrow."]}, "run_times": {"relaxation_and_ground_state": ["The learned potential PET-OMat, first guess at the structure, which DFT may not use (11 atoms): 8 s on 4 vCPUs (AMD EPYC).", "r²SCAN single point, 5 runs (11 atoms): from 11 s (60 k-points, light settings) to 28 s (60 k-points, spin-polarised, light settings) on 4 vCPUs (AMD EPYC), summing to 97 s.", "r²SCAN single point, 14 runs (spin-polarised): from 11 s (11 atoms, 144 k-points, light settings) to 34 s (44 atoms, 16 k-points, light settings) on 16 vCPUs (AMD EPYC), summing to 4.3 min.", "r²SCAN relaxation, 7 runs (spin-polarised): from 19 s (11 atoms, 90 k-points, 5 steps) to 51 s (22 atoms, 48 k-points, 7 steps) on 16 vCPUs (AMD EPYC), summing to 3.5 min.", "r²SCAN single point with band energies, 2 runs (22 atoms, 96 k-points, spin-polarised): 48 s (bands at 27 k-points) and 66 s (bands at 75 k-points) on 16 vCPUs (AMD EPYC).", "Together these used 2.7 vCPU-hours."]}}